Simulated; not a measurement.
{"material": "amorphous SiO₂/largely crystalline HfO₂ with an oxide layer of 50% Ba and 50% Pa", "family": "dipole layers between amorphous silica and largely crystalline hafnia", "design": {"dopant": "Ba", "codopant": "Pa", "share": 50}, "added_cations_1e14_per_cm2": {"Ba": 3.63, "Pa": 3.63}, "method": "Learned potentials made this structure. NEP89 quenched the two films, and PET-MAD relaxed them, and then, with every mass set to 25 u, melted the middle of the stack at 5000 K, held it at 3200 K for 4.5 ps, cooled it to 1400 K in 9 ps and then to 100 K, and relaxed it. r²SCAN at 500 eV (PAW, Γ point, dipole correction) then relaxed it for up to 12 steps, towards 0.12 eV/Å. Atoms tagged 0 stayed where the potentials put them, and those tagged 2 moved as one body. The undoped stacks' and crystalline oxides' values were calculated beforehand in the DFT code, with the same PAW files. A threshold shift is the vacuum step of a blank, which is the same stack with a layer of HfO₂, less this stack's.", "check_against_measurements": "This method missed its check: for six elements, differences between mean shifts were 0.32 V off, where 0.25 was allowed and predicting no change gives 0.44. That supports a large change's direction, and not its size. The other quantities are unchecked. No measured shift was compared for Ba. No measured shift was compared for Pa.", "limits": "There is no silicon channel, gate metal or fixed charge, and the layer was put at the interface by hand. The potentials have no explicit long-range electrostatics. PET-MAD's energies favour large dipoles more than r²SCAN's do, so it probably exaggerates differences between layers. The slab's free faces can set its gap. The melt's height is fixed by an assumed volume for each oxide, which the added thickness mostly repeats.", "note": "This is one small glass. Its step scatters from glass to glass by 0.6 to 1.2 V, depending on the layer, so only the mean of many is a prediction. A state's shares are as the DFT code divides it among the atoms, and another division would give other shares.", "zero_of_the_shifts": "The blank only adds HfO₂ to HfO₂, which should shift nothing, yet its vacuum step lies 0.26 ± 0.05 V from that of the stack with no layer, for an unknown cause. So the zero of these shifts is unsure by about that much, and those from the blank were mostly more negative than the measured ones.", "threshold_shift_of_all_cells_V": {"mean": -0.665, "standard_error": 0.073, "cells": 128, "mean_from_the_stack_with_no_layer": -0.401}, "r2SCAN": {"vacuum_step_hafnia_less_silica_eV": -0.948, "slab_gap_eV": 3.11, "highest_filled_state_shares": {"O": 0.94, "Si": 0.04, "Hf": 0.0, "Pa": 0.0, "Ba": 0.02}, "lowest_empty_state_shares": {"O": 0.09, "Si": 0.0, "Hf": 0.0, "Pa": 0.9, "Ba": 0.0}, "threshold_shift_V": -0.64, "largest_force_left_eV_per_angstrom": 0.066, "dopants": {"Ba": {"effective_coordination_number": 5.13, "oxygen_bond_angstrom": 2.69, "share_of_its_oxygens_on_Si": 0.55, "share_of_its_oxygens_on_Hf": 0.36}, "Pa": {"effective_coordination_number": 5.4, "oxygen_bond_angstrom": 2.187, "share_of_its_oxygens_on_Si": 0.25, "share_of_its_oxygens_on_Hf": 0.55}}, "Si_O_Si_bridges": 44, "oxygens_on_one_Si": 8, "O_O_bonds": 0}, "structure_from_the_learned_potentials": {"cell_angstrom": [10.5, 10.5, 30.0], "elements": "O Si O O Si O O O O O O O Si Si O O Si Si O O Si O O O O O O Si Si O Si Si O Si Si Si O Si O O O Si Si O O O O O Si Si O O Si Si O O O O O O Si O O O O Si O O O O Si O O O O Hf O O Hf O O O O O O O Hf O O O O O O Hf O O O O Hf O O O Hf Hf O O Hf Hf O O O O O O O O Hf O Hf O Hf Hf O Hf O Hf O Hf O Hf Hf O Hf O O Hf O Hf Hf O O Hf O Hf O O O O Pa Ba O O O O Pa O Ba O Ba Ba O O O Pa O Pa", "tags": "1110101000100111000001001001111110110001010111110001001000010100101100101222221122111122212121221122121111222111111212221222212121112121222112111111111111111111111111", "positions_angstrom": [[2.302, 5.445, 10.086], [2.802, 6.506, 11.247], [8.692, 6.921, 12.189], [10.174, 3.996, 5.341], [8.915, 1.294, 13.272], [6.128, 1.006, 5.819], [5.55, 1.433, 10.233], [4.032, 7.667, 8.442], [0.287, 7.834, 7.657], [8.171, 8.088, 8.007], [3.246, 1.106, 11.464], [9.475, 1.37, 5.732], [5.433, 10.312, 6.714], [2.989, 4.094, 9.552], [9.477, 8.552, 10.06], [9.53, 0.216, 12.162], [9.619, 8.668, 8.407], [2.504, 10.096, 6.975], [2.319, 4.42, 5.72], [2.261, 8.677, 6.173], [0.765, 8.012, 6.113], [7.155, 7.142, 10.116], [1.303, 0.606, 6.602], [10.314, 9.224, 5.502], [5.406, 0.137, 12.534], [5.412, 8.695, 6.396], [7.575, 3.194, 5.643], [3.11, 2.643, 11.977], [4.662, 0.4, 11.125], [3.857, 3.572, 10.832], [6.688, 9.816, 13.086], [9.096, 1.169, 10.888], [10.203, 4.056, 9.967], [4.936, 7.294, 7.138], [2.211, 5.645, 14.142], [0.767, 2.814, 10.298], [6.409, 2.52, 7.946], [6.594, 1.3, 9.007], [6.242, 6.45, 7.586], [1.93, 2.887, 9.232], [8.523, 5.543, 8.565], [8.263, 7.954, 11.067], [10.264, 0.127, 6.386], [8.018, 1.026, 9.712], [1.06, 2.501, 18.874], [4.304, 6.502, 11.676], [9.725, 2.056, 14.399], [1.883, 6.046, 12.571], [9.132, 2.937, 6.05], [0.816, 5.0, 5.974], [6.099, 10.469, 8.196], [2.362, 7.93, 10.529], [6.217, 2.586, 6.32], [9.75, 4.507, 8.439], [2.24, 4.042, 16.901], [9.269, 3.171, 7.654], [0.504, 5.069, 7.572], [4.152, 6.164, 6.262], [0.719, 6.55, 5.409], [4.432, 9.515, 10.347], [3.755, 4.588, 6.492], [3.732, 2.798, 13.435], [2.544, 9.824, 8.567], [3.454, 4.271, 8.056], [7.399, 9.174, 11.762], [7.463, 6.754, 8.578], [3.681, 5.123, 14.695], [10.472, 1.452, 10.122], [3.888, 0.28, 6.572], [4.923, 3.544, 5.994], [3.324, 8.714, 9.484], [9.679, 10.195, 7.849], [9.018, 0.586, 20.962], [2.68, 2.44, 22.639], [10.454, 2.432, 22.833], [4.084, 7.682, 23.129], [2.712, 0.683, 24.59], [7.964, 0.684, 24.59], [10.25, 4.143, 19.295], [8.958, 5.932, 18.92], [10.448, 5.929, 22.838], [7.958, 4.183, 24.604], [1.027, 5.737, 18.976], [7.622, 0.492, 13.854], [4.815, 4.497, 17.188], [6.677, 3.161, 18.514], [9.331, 4.179, 23.129], [2.708, 4.181, 24.599], [0.273, 0.677, 24.648], [1.002, 7.557, 17.349], [2.671, 5.926, 22.642], [6.478, 4.223, 20.779], [7.921, 5.926, 22.643], [7.665, 6.024, 20.504], [7.931, 2.442, 22.643], [10.454, 9.427, 22.83], [6.511, 7.725, 20.695], [6.2, 9.356, 18.793], [1.422, 2.431, 24.221], [7.961, 7.68, 24.594], [3.8, 7.729, 20.948], [5.519, 7.686, 24.659], [4.987, 7.721, 19.237], [10.324, 0.719, 19.206], [1.453, 2.996, 11.788], [9.031, 4.248, 20.963], [4.084, 4.183, 23.128], [6.673, 2.435, 24.226], [5.2, 9.431, 22.837], [6.248, 3.239, 15.422], [3.75, 4.201, 21.016], [3.66, 5.899, 19.135], [1.253, 7.651, 20.657], [1.21, 4.11, 20.845], [6.25, 5.985, 18.86], [0.269, 7.68, 24.654], [4.995, 4.26, 19.34], [5.524, 0.683, 24.651], [9.336, 7.678, 23.126], [5.517, 4.183, 24.658], [7.7, 9.434, 20.413], [4.09, 0.685, 23.125], [2.709, 7.68, 24.596], [6.668, 5.932, 24.229], [5.205, 2.436, 22.836], [7.65, 2.51, 20.541], [5.197, 5.934, 22.842], [2.361, 9.477, 20.563], [2.678, 9.43, 22.64], [2.286, 5.86, 20.63], [10.44, 7.672, 19.078], [9.051, 2.384, 19.164], [1.42, 9.427, 24.221], [7.467, 5.857, 15.699], [7.93, 9.43, 22.642], [2.418, 2.438, 20.52], [0.266, 4.178, 24.655], [9.341, 0.679, 23.124], [6.671, 9.432, 24.223], [3.784, 0.658, 20.951], [2.375, 1.711, 15.617], [1.417, 5.927, 24.225], [9.043, 7.7, 20.915], [4.905, 0.61, 19.042], [4.943, 0.954, 17.046], [2.099, 6.997, 15.041], [6.343, 8.804, 14.258], [10.488, 0.896, 17.09], [2.68, 6.141, 17.017], [5.963, 6.386, 13.4], [8.581, 2.353, 11.985], [0.997, 9.517, 19.004], [1.073, 4.54, 14.548], [9.617, 3.949, 17.123], [4.204, 2.982, 15.636], [3.946, 2.483, 19.11], [2.29, 9.713, 16.597], [4.161, 7.58, 17.247], [9.839, 4.818, 12.678], [7.144, 10.007, 16.433], [8.974, 9.395, 18.842], [6.531, 0.847, 20.279], [1.25, 0.756, 20.746], [7.233, 4.531, 17.007], [3.652, 9.496, 18.989], [0.58, 2.737, 16.16]]}, "structure_after_r2SCAN": {"cell_angstrom": [10.5, 10.5, 30.0], "elements": "O Si O O Si O O O O O O O Si Si O O Si Si O O Si O O O O O O Si Si O Si Si O Si Si Si O Si O O O Si Si O O O O O Si Si O O Si Si O O O O O O Si O O O O Si O O O O Si O O O O Hf O O Hf O O O O O O O Hf O O O O O O Hf O O O O Hf O O O Hf Hf O O Hf Hf O O O O O O O O Hf O Hf O Hf Hf O Hf O Hf O Hf O Hf Hf O Hf O O Hf O Hf Hf O O Hf O Hf O O O O Pa Ba O O O O Pa O Ba O Ba Ba O O O Pa O Pa", "tags": "1110101000100111000001001001111110110001010111110001001000010100101100101222221122111122212121221122121111222111111212221222212121112121222112111111111111111111111111", "positions_angstrom": [[2.218, 5.465, 10.002], [2.651, 6.557, 11.152], [8.57, 7.06, 12.238], [10.174, 3.996, 5.341], [8.779, 1.498, 13.16], [6.128, 1.006, 5.819], [5.543, 1.451, 10.225], [4.032, 7.667, 8.442], [0.287, 7.834, 7.657], [8.171, 8.088, 8.007], [3.208, 1.163, 11.439], [9.475, 1.37, 5.732], [5.433, 10.312, 6.714], [2.949, 4.116, 9.536], [9.454, 8.58, 10.061], [9.512, 0.365, 12.187], [9.619, 8.668, 8.407], [2.504, 10.096, 6.975], [2.319, 4.42, 5.72], [2.261, 8.677, 6.173], [0.765, 8.012, 6.113], [7.133, 7.166, 10.108], [1.303, 0.606, 6.602], [10.314, 9.224, 5.502], [5.307, 0.165, 12.518], [5.412, 8.695, 6.396], [7.575, 3.194, 5.643], [3.051, 2.695, 11.968], [4.611, 0.436, 11.094], [3.807, 3.626, 10.832], [6.645, 9.918, 13.02], [9.079, 1.19, 10.824], [10.191, 4.047, 9.951], [4.936, 7.294, 7.138], [1.881, 5.881, 13.991], [0.752, 2.807, 10.275], [6.409, 2.52, 7.946], [6.594, 1.3, 9.007], [6.242, 6.45, 7.586], [1.918, 2.884, 9.215], [8.523, 5.543, 8.565], [8.202, 8.039, 11.056], [10.264, 0.127, 6.386], [8.025, 0.966, 9.648], [0.611, 2.956, 18.584], [4.14, 6.564, 11.624], [9.505, 2.414, 14.222], [1.632, 6.173, 12.401], [9.132, 2.937, 6.05], [0.816, 5.0, 5.974], [6.099, 10.469, 8.196], [2.253, 7.976, 10.43], [6.217, 2.586, 6.32], [9.75, 4.507, 8.439], [1.904, 4.468, 16.753], [9.269, 3.171, 7.654], [0.504, 5.069, 7.572], [4.152, 6.164, 6.262], [0.719, 6.55, 5.409], [4.393, 9.531, 10.348], [3.755, 4.588, 6.492], [3.608, 2.887, 13.445], [2.544, 9.824, 8.567], [3.454, 4.271, 8.056], [7.355, 9.318, 11.67], [7.463, 6.754, 8.578], [3.332, 5.359, 14.549], [10.468, 1.445, 10.076], [3.888, 0.28, 6.572], [4.923, 3.544, 5.994], [3.312, 8.719, 9.467], [9.679, 10.195, 7.849], [8.519, 1.047, 20.718], [2.134, 2.944, 22.402], [9.908, 2.936, 22.597], [3.538, 8.185, 22.892], [2.166, 1.187, 24.353], [7.418, 1.188, 24.354], [9.784, 4.625, 19.085], [8.491, 6.367, 18.682], [9.902, 6.432, 22.601], [7.412, 4.686, 24.368], [0.596, 6.192, 18.713], [7.507, 0.677, 13.736], [4.428, 5.001, 17.034], [6.251, 3.672, 18.392], [8.785, 4.682, 22.892], [2.162, 4.684, 24.363], [-0.273, 1.181, 24.412], [0.561, 8.013, 17.102], [2.125, 6.43, 22.405], [5.966, 4.737, 20.621], [7.375, 6.43, 22.407], [7.182, 6.522, 20.289], [7.385, 2.946, 22.407], [9.909, 9.93, 22.593], [5.999, 8.221, 20.479], [5.75, 9.848, 18.559], [0.876, 2.935, 23.985], [7.415, 8.183, 24.358], [3.293, 8.261, 20.702], [4.973, 8.19, 24.422], [4.507, 8.225, 19.01], [9.834, 1.175, 18.992], [1.4, 3.016, 11.768], [8.525, 4.756, 20.731], [3.538, 4.686, 22.892], [6.127, 2.938, 23.989], [4.654, 9.935, 22.6], [5.938, 3.825, 15.311], [3.232, 4.687, 20.777], [3.214, 6.409, 18.942], [0.764, 8.13, 20.391], [0.712, 4.571, 20.604], [5.81, 6.481, 18.656], [-0.277, 8.184, 24.417], [4.536, 4.756, 19.151], [4.978, 1.186, 24.415], [8.79, 8.181, 22.889], [4.971, 4.686, 24.421], [7.211, 9.908, 20.195], [3.544, 1.188, 22.888], [2.163, 8.183, 24.36], [6.122, 6.436, 23.992], [4.659, 2.939, 22.599], [7.158, 3.027, 20.302], [4.651, 6.438, 22.606], [1.888, 9.969, 20.309], [2.132, 9.934, 22.404], [1.794, 6.336, 20.394], [9.994, 8.158, 18.807], [8.615, 2.876, 18.975], [0.875, 9.931, 23.984], [7.149, 6.464, 15.685], [7.384, 9.934, 22.405], [1.944, 2.911, 20.268], [-0.279, 4.682, 24.418], [8.795, 1.183, 22.887], [6.125, 9.935, 23.986], [3.291, 1.158, 20.702], [1.994, 2.117, 15.624], [0.871, 6.43, 23.989], [8.535, 8.182, 20.675], [4.469, 1.104, 18.815], [4.618, 1.525, 16.816], [1.728, 7.265, 14.833], [6.358, 8.923, 14.208], [9.91, 1.296, 16.891], [2.254, 6.538, 16.847], [5.804, 6.503, 13.366], [8.458, 2.429, 11.786], [0.54, 9.997, 18.754], [0.726, 4.805, 14.417], [9.25, 4.404, 16.925], [3.902, 3.35, 15.619], [3.504, 2.969, 18.87], [1.852, 10.063, 16.268], [3.669, 8.037, 17.03], [9.618, 4.883, 12.494], [7.03, 10.348, 16.317], [8.509, 9.834, 18.61], [6.046, 1.339, 20.071], [0.761, 1.249, 20.506], [6.896, 5.07, 16.912], [3.199, 10.014, 18.725], [0.223, 3.126, 16.085]]}, "run_times": ["melt and quench of 2 cells with the learned potential PET-MAD, 64 runs (166 atoms): 2,533 to 7,048 s each on 4 vCPUs (AMD EPYC, Intel Xeon).", "r²SCAN relaxation, 128 runs (166 atoms): 292 to 1,799 s each on 16 vCPUs (AMD EPYC, Intel Xeon).", "HSE06 single point, 4 runs (166 atoms): 450 to 884 s each on 16 vCPUs (AMD EPYC, Intel Xeon)."]}